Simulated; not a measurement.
{"formula": "Y2Ni2Zn3", "space_group": "C2/m", "property": "Bader charges", "method": {"name": "r²SCAN, with Bader's analysis of the density", "program": "our DFT code", "known_error": "In our tests on over 100 crystals, our DFT code's and VASP's mean charges of an element differed by 0.01 e in the median, and by about 0.3 e at most, in perchlorates, where our DFT code's match a calculation with all the electrons."}, "notes": ["Sites are numbered by element in the order of the structure's list, and are given only where an element's atoms differ by 0.05 e or more.", "A Bader charge is not an oxidation state: in a salt it's usually smaller, and in an alloy it also counts how the atoms share the space.", "Our own script averages the atoms' charges, and gives any maximum of the density on a bond between two like atoms of a non-metal or metalloid to those atoms.", "Electrons between the atoms, as in an electride, count as an atom's unless the density has a maximum there."], "values": {"mean_charges_e": {"Y": 1.56, "Ni": -0.98, "Zn": -0.38}, "charges_of_unlike_sites_e": {"Zn1": -0.28, "Zn2": -0.43}, "mean_basin_volumes_Å3": {"Y": 16.0, "Ni": 17.8, "Zn": 17.4}}, "structure": {"cell": {"a": 9.502, "b": 4.003, "c": 6.901, "beta": 114.17}, "sites": [["Y", "4i", 0.3587, 0, 0.2307], ["Ni", "4i", 0.3659, 0, 0.8059], ["Zn", "2a", 0, 0, 0], ["Zn", "4i", 0.1397, 0, 0.4397]], "relaxed_in": "r²SCAN", "starting_structure": "a calculated one from the Open Quantum Materials Database"}, "ground_state": {"method": "r²SCAN", "program": "our DFT code", "energy_above_hull_meV_per_atom": 1, "magnetic_order": "none"}, "run_times": {"this_property": ["Our DFT code, r²SCAN single point with Bader charges (7 atoms, 756 k-points): 15 s on 16 vCPUs (AMD EPYC)."]}}